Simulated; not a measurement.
{"formula": "Ag2CdSiTeS3", "space_group": "Cm", "property": "surface energy and band edges", "of": {"face": "(1 1 1)", "terminations": ["S, with Si at 0.34 Å beneath it as cut", "Ag, with S at 0.32 Å beneath it as cut"]}, "method": {"name": "r²SCAN on a slab, with HSE06 for the band edges that are marked so", "program": "dft", "known_error": "In our tests on ten faces, ionisation energies were on average 0.4 eV off in HSE06 and 0.8 in r²SCAN, and up to 1.1 and 1.7 too low (MgO), and seven faces' affinities 0.3 and 0.4 eV off on average, and up to 0.9 and 1.2; the surface energy is untested."}, "notes": ["The cut breaks 5.1 Ag–S (2.55 Å), 1.7 Ag–Te (2.82 Å), 1.7 Cd–S (2.61 Å) and 1.7 Si–Te (2.52 Å) bonds per nm², for the two new faces together.", "The slab's two sides differ, so its energy and stress are their means, and any pair of numbers is in the order of the terminations.", "The slab is bare and stoichiometric. A learned potential (PET-OMat) chose its cut and starting positions, from which r²SCAN relaxed it, with its middle held. A reconstruction may have been missed.", "The values leave out spin–orbit coupling.", "The remaining notes are on the crystal's structure and ground state.", "r²SCAN puts Cu's and Ag's filled d levels too high, so such a compound's gap is typically 0.6 to 1.1 eV too narrow, and can close."], "caution": "Some of these results are doubtful; see the notes after them.", "values": {"mean_surface_energy_J_per_m2": 0.32, "ionisation_energy_eV": [5.42, 5.39], "electron_affinity_eV": [4.46, 4.43], "ionisation_energy_hse06_eV": [5.77, 5.76], "electron_affinity_hse06_eV": [4.27, 4.26], "mean_tensile_surface_stress_averaged_over_directions_N_per_m": 0.2, "outer_atoms_move_out_from_slab_middle_A": [{"S": -0.18}, {"Ag": -0.72}]}, "structure": {"cell": {"a": 8.236, "b": 7.94, "c": 7.135, "beta": 123.92}, "sites": [["Ag", "4b", 0, 0.2085, 0], ["Cd", "2a", 0.4714, 0, 0.4702], ["Si", "2a", 0.9532, 0, 0.4617], ["Te", "2a", 0.3198, 0, 0.7367], ["S", "2a", 0.8454, 0, 0.6725], ["S", "4b", 0.3625, 0.2832, 0.2453]], "relaxed_in": "r²SCAN", "starting_structure": "a calculated one from the Open Quantum Materials Database", "slab": {"atoms": 48, "thickness_A": 19.6, "surface_cell": {"a": 5.72, "b": 10.67, "gamma": 75.7}}}, "ground_state": {"method": "r²SCAN", "program": "dft", "energy_above_hull_meV_per_atom": 72, "magnetic_order": "none"}, "notes_on_the_results": {"notes": ["Relaxing moves Ag atoms by up to 1.0 Å, so the values are of a face that has rearranged, and may no longer end as it was cut.", "Another cut of this face, which the learned potential puts about as low or lower, wasn't calculated to the end or failed a check."]}, "run_times": {"this_property": ["The learned potential PET-OMat, first guess at the structure, which DFT may not use (8 atoms): 8 s on 4 vCPUs (AMD EPYC).", "The learned potential PET-OMat, screening and relaxations of candidate slabs, 4 runs (at most 128 atoms): from 52 s (1 face) to 3.1 min (13 faces) on 16 vCPUs, summing to 7.0 min.", "r²SCAN single point, 25 runs: from 14 s (48 atoms, 6 k-points, cell with vacuum) to 8.9 min (96 atoms, 30 k-points, cell with vacuum) on 16 vCPUs, summing to 39 min.", "r²SCAN single point, 3 runs: from 13 s (8 atoms, 150 k-points) to 52 s (16 atoms, 84 k-points) on 4 vCPUs (Intel Xeon 6975P-C), summing to 83 s.", "r²SCAN relaxation in a fixed cell, 7 runs (12 k-points, cell with vacuum): from 52 s (32 atoms, 7 steps) to 4.4 min (64 atoms, 13 steps) on 16 vCPUs (AMD EPYC), summing to 14 min.", "r²SCAN single point with band energies, 3 runs (cell with vacuum): from 91 s (48 atoms, 15 k-points, bands at 22 k-points) to 2.7 min (64 atoms, 12 k-points, bands at 17 k-points) on 16 vCPUs, summing to 6.5 min.", "r²SCAN single point with band energies, 2 runs (8 atoms, bands at 1 k-point): 12 s (75 k-points) and 15 s (100 k-points) on 4 vCPUs (AMD EPYC).", "HSE06 single point with band energies (8 atoms, 75 k-points, bands at 2 k-points): 24 s on 16 vCPUs (AMD EPYC).", "HSE06 single point, 3 runs (6 k-points, cell with vacuum): from 75 s (32 atoms) to 2.9 min (48 atoms) on 16 vCPUs (AMD EPYC), summing to 6.3 min.", "Together these used 19 vCPU-hours.", "These runs were for 6 cuts of its faces together."]}}